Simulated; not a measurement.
{"formula": "FeS2", "space_group": "Pa-3", "property": "relaxed structure and ground state", "method": {"name": "PBEsol", "program": "VASP 6.6.1", "in_general": "The crystal is relaxed with density functional theory in VASP, a plane-wave PAW code, using PBEsol, a GGA functional, with spin. DFT starts from a learned potential's guess (PET-MAD or PET-OMat) where that lies near the starting structure, and from the starting structure too where the guess goes far. A few collinear magnetic orders are tried wherever a moment survives, and the relaxation keeps the starting symmetry unless such an order lowers it. All this is at 0 K, for perfectly ordered crystals, without zero-point energy, spin–orbit coupling, a Hubbard U or long-range dispersion forces. VASP gives the energies, forces and stresses, and our own optimiser moves the atoms and the cell, with the stress corrected for the finite cutoff."}, "values": {"volume_Å3_per_atom": 12.59, "density_g_per_cm3": 5.27, "formation_energy_eV_per_atom": -0.696, "band_gap_eV": 0.24, "least_direct_gap_eV": 0.31, "magnetic_order": "none"}, "structure": {"cell": {"a": 5.327}, "sites": [["Fe", "4a", 0, 0, 0], ["S", "8c", 0.3817, 0.3817, 0.3817]], "relaxed_in": "PBEsol", "starting_structure": "a measured one from the Crystallography Open Database", "before_relaxation": {"space_group": "Pa-3", "cell": {"a": 5.418}, "sites": [["Fe", "4a", 0, 0, 0], ["S", "8c", 0.3848, 0.3848, 0.3848]]}}, "measured": ["Measured at 295 K: a = 5.418 Å (Zuñiga-Puelles et al., Dalton Transactions, 2019; COD 7700358). The relaxed volume is 5.0% smaller. In the measured cell, the relaxed fractional coordinates put every atom within 0.03 Å of its measured place."], "notes_on_the_results": {"notes": ["Relaxed FeS₂: space group Pa-3, 12 atoms in the primitive cell, 12.59 Å³ per atom, 5.27 g/cm³", "Neighbours: Fe has 6 S at 2.22 Å [FeS₆ octahedron, angles 85 to 95°]. S has 1 S at 2.18 Å and 3 Fe at 2.22 Å. The shortest Fe–Fe distance is 3.77 Å.", "Formation energy: −0.696 eV per atom, from hcp Fe (space group P6_3/mmc, antiferromagnetic in PBEsol, unlike the real metal; PBEsol puts this form 36 meV per atom lower than bcc Fe) and orthorhombic S₈ (space group Fddd).", "Magnetism: no moments. No lower state came from starting with parallel or opposed spins.", "Band gap (PBEsol): 0.24 eV, indirect, from a point near k = (0.43, 0, 0) to Γ. The least direct gap is 0.31 eV, at Γ. Here k is in the reciprocal axes of the conventional cell."]}, "run_times": {"this_calculation": ["VASP, PBEsol single point, 6 runs (12 atoms): from 21 s (54 k-points, light settings) to 87 s (128 k-points, spin-polarised, light settings) on 16 vCPUs, summing to 4.8 min.", "VASP, PBEsol single point, 3 runs (24 atoms, spin-polarised, light settings): from 2.5 min (4×4×4 k-mesh) to 3.6 min (64 k-points) on 32 vCPUs, summing to 8.7 min.", "The learned potential PET-OMat, finite-difference Hessian to precondition DFT's relaxation (12 atoms): 9 s on 4 vCPUs (AMD EPYC).", "VASP, PBEsol relaxation (12 atoms, 54 k-points, 3 steps): 69 s on 16 vCPUs (AMD EPYC).", "VASP, PBEsol single point with band energies (12 atoms, 128 k-points, bands at 86 k-points): 2.1 min on 16 vCPUs (AMD EPYC).", "Together these used 6.8 vCPU-hours."]}}